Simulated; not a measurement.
{"formula": "Nb4SnB3", "space_group": "P6_3/mmc", "property": "Mössbauer parameters", "of": {"nucleus": "119Sn"}, "method": {"name": "r²SCAN", "program": "dft", "known_error": "In our tests its isomer shifts missed 27 measured ones by 0.12 mm/s on average, and its splittings were typically a quarter off, and too large for tin(II)."}, "notes": ["The parameters are for atoms at rest. Velocities are for the γ ray of 23.87 keV. The splitting has the sign of eQVzz, for the excited level's tabulated quadrupole moment Q of −132 mb (Stone, IAEA, INDC(NDS)-0833, 2021).", "The isomer shift is against CaSnO₃ or SnO₂, from the density at the nucleus by a straight line that is fitted to the measured shifts of 27 sites. How well it ranks similar crystals hasn't been tested.", "Spin–orbit coupling is left out, which can move the gradients at and beside Sn. In our tests it moved some heavy elements' by next to nothing, and Bi's in Bi₂Se₃ by over half."], "structure": {"cell": {"a": 3.285, "c": 24.518}, "sites": [["Nb", "4e", 0, 0, 0.1571], ["Nb", "4f", "1/3", "2/3", 0.0526], ["Sn", "2c", "1/3", "2/3", 0.25], ["B", "2a", 0, 0, 0], ["B", "4f", "1/3", "2/3", 0.6085]], "relaxed_in": "r²SCAN", "starting_structure": "a calculated one from the Open Quantum Materials Database"}, "values": {"sites": {"Sn": {"isomer_shift_mm_per_s": 1.92, "quadrupole_splitting_mm_per_s": 2.18, "Vzz_1e21_V_per_m2": -26.3, "asymmetry": 0, "Vzz_axis": "along c"}}}, "ground_state": {"method": "r²SCAN", "program": "dft", "energy_above_hull_meV_per_atom": 91, "magnetic_order": "none"}, "notes_on_the_results": {"notes": ["By Löwdin's projections, Sn's valence shell holds 1.35 s and 2.71 p electrons, of which the p orbital along the axis of Vzz holds 1.11 electrons, and the two across it 0.80 each on average. These counts move charge from anions to cations, so they compare only between sites with like neighbours, and to about 0.03 electron. In our tests such counts followed large changes of a gradient, but not always those of about 10%. In a few test crystals an s electron was worth about +3.6 mm/s of shift, and a p electron −0.4."]}, "run_times": {"this_property": ["r²SCAN single point with electric field gradients (16 atoms, 1,083 k-points): 12 s on 16 vCPUs (Intel Xeon).", "r²SCAN single point with electric field gradients (16 atoms, 450 k-points): 39 s on 4 vCPUs (Intel Xeon).", "r²SCAN single point (16 atoms, 450 k-points): 59 s on 4 vCPUs (Intel Xeon).", "Together these used 9.7 vCPU-minutes."]}}